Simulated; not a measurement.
{"formula": "BaNi2In", "space_group": "P6_3/mmc", "property": "optical response and colour of a metal", "method": {"name": "r²SCAN", "program": "dft", "known_error": "In our tests on 21 metals, its reflectance near 633 nm missed the measured one by 4 percentage points in the median, but by 19 to 28 in copper, TiN and AuAl₂, and in an earlier test by 38 in VN."}, "notes": ["The spectrum is that of independent particles, without local fields or spin–orbit coupling. The free electrons' damping isn't calculated, but taken as 0.1 eV. The transitions between bands are smeared by 0.1 eV, and their lifetimes, which would smooth peaks and dips, are left out.", "A reflectance is a flat surface's at normal incidence, and the colour is that of its mirror reflection in daylight. They and ε are means over polarisations. The film is free-standing and has that mean ε, and the sunlight is AM1.5G. The sphere is far smaller than the wavelength, and a value for a range is a mean over photon energy. The dip is the lowest clear local minimum from 390 to 750 nm, and its place is only rough.", "The lowest plasmon is taken as the first energy at which ε₁ rises through zero with an ε₂ under 2, or under 5 if that zero is sharp. The strongest peak of energy loss can lie far higher."], "values": {"unscreened_plasma_energy_of_free_electrons_eV": 3.94, "least_unscreened_plasma_energy_over_polarisations_eV": 1.76, "polarisation_of_plasmon_and_onset": "across c", "lowest_plasmon_eV": 5.17, "interband_onset_eV": null, "reflectance_percent": {"450 nm": 55, "550 nm": 49, "633 nm": 47, "650 nm": 48}, "permittivity_at_633_nm": {"ε1": -0.39, "ε2": 12}, "dip_in_reflectance": {"wavelength_nm": 650, "reflectance_percent": 47}, "interband_ε2": {"0.5 eV": 39, "0.75 eV": 16, "1 eV": 10, "1.25 eV": 12, "1.5 eV": 16, "2 eV": 12, "3 eV": 5.9, "5 eV": 4.1}, "plasmonic_quality_−ε1/ε2_at_633_nm": 0.03, "colour_CIELAB": {"L*": 76, "a*": 0, "b*": -4, "C*": 4}, "sunlight_absorbed_by_an_opaque_piece_percent": 45, "daylight_through_a_10_nm_film_percent": 35, "width_of_hyperbolic_range_eV": 0.05, "absorption_of_a_small_sphere_in_water_um2_per_um3": {"400 to 700 nm": 26, "700 to 1350 nm": 7.6}, "mean_interband_ε2_from_800_to_2500_nm": 16}, "structure": {"cell": {"a": 4.432, "c": 10.976}, "sites": [["Ba", "2c", "1/3", "2/3", 0.25], ["Ni", "4f", "1/3", "2/3", 0.5216], ["In", "2a", 0, 0, 0]], "relaxed_in": "r²SCAN", "starting_structure": "a calculated one from the Alexandria database"}, "ground_state": {"method": "r²SCAN", "program": "dft", "energy_above_hull_meV_per_atom": 104, "magnetic_order": "none"}, "notes_on_the_results": {"notes": ["The free electrons' plasma energy is 3.94 eV (4.7 across c and 1.8 along c). The plasmon is given for light polarised across c, where the crystal conducts best. With the transitions between bands, the lowest plasmon lies at 5.17 eV, where that polarisation's ε₁ rises through zero and ε₂, with the free electrons' part, is 2.6. With such a loss a zero counts only if its width is under a fifth of its energy, and this one's width is 0.94 eV. By axis, the lowest plasmons are: 5.17 eV across c and none under 8 eV (a zero at 0.29 eV is too damped) along c.", "Up to 8 eV, the mean ε₂ of the transitions between bands has local peaks of 16 at 1.5 eV and 5.5 at 6.6 eV. For light polarised across c, the ε₂ of the transitions between bands is already over 1 at 0.3 eV, the lowest energy that is looked at, so no onset is given. A clear window, in which it stays under 1 just above the plasmon, is looked for only where the plasmon lies under 5 eV.", "At 633 nm, by axis, ε is −3.0 + 13i across c and 4.9 + 11i along c. Depending on the polarisation, it reflects 52% across c and 39% along c, a contrast of 13 points.", "Between 0.5 and 5 eV, a small sphere of it in water absorbs with its most prominent peak at 3.92 eV, where its cross-section for each volume is 68 μm² per μm³ and ε is −1.4 + 4.6i for the polarisation that absorbs most. By 5 eV that cross-section has risen further, to 84. The sphere's plasmon needs ε₁ near −3.5 and a small ε₂.", "From 1.11 eV to 1.16 eV the crystal is hyperbolic: ε₁ is negative for one polarisation and positive for another, and in both larger in size than ε₂. The loss matters least at 1.14 eV, where ε is −13 + 12i across c and 9.7 + 9.2i along c. Its lower end is set by the positive ε₁, and just beyond it ε is 8.9 + 9.0i along c. Its upper end is set by the negative ε₁, and just beyond it ε is −12 + 12i across c."]}, "run_times": {"this_property": ["r²SCAN single point with independent-particle optics (8 atoms, 400 k-points, 144 bands, k·p interpolation between the k-points): 70 s on 4 vCPUs (AMD EPYC)."]}}